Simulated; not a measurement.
{"series": "Knocking atoms off Si(111), with one H on each top Si atom, then modified (H replaced by Br: 9 in the cell, or 7.8 per nm²), along the normal", "what_changes": "the kicked atoms", "about": "These values are gathered from the members' own records, and the series may have further members that aren't given here. A pair of members is compared in the methods that have both. The methods disagree on it if two put it in opposite orders, each by more than any stated margin, and it's otherwise too close to tell if one is within that margin. Signs are counted likewise. A percentage is null where the mean size is within the margin. Agreement between methods doesn't show that they're right.", "quantities": [{"quantity": "the least kick that takes it off, in eV", "methods_and_checks": ["Molecular dynamics in r²SCAN in VASP, on few k-points, with each threshold found to within 3%. Where surfaces are compared, each has one site, chosen for its few bonds to the host, and beside a foreign atom if any is. It needn't be the easiest site. A group's atoms all get the same velocity, and the threshold for a recoil of just one of them could be quite different. A sample was searched again in other functionals. Three thresholds in r²SCAN were checked against electron-beam damage. A threshold's largest part is the energy to free an atom, which was checked by 24 elements' cohesive energies, without zero-point or spin–orbit terms. In r²SCAN those are a mean of 0.36 eV (6%) off, and the differences between elements 0.51 eV (25%), of which 94% have the right sign. The three thresholds meet the marks that were set beforehand, but those differences miss theirs, of 20%, so a comparison between elemental solids is rough."], "members": [{"member": "Br from atom 63, with 1 bond to Si", "r²SCAN": 4.58}, {"member": "SiBr from atom 54, with 3 bonds to Si", "note": "A weaker kick tears the group apart, so this doesn't show how strongly its leading atom is held. Its own record lists doubts.", "r²SCAN": 15.7}]}, {"quantity": "the frozen removal energy, in eV", "methods_and_checks": ["In VASP, on few k-points. The energy to take the kicked atoms far away with every atom frozen, theirs and the slab's, as single points on the r²SCAN structure. The slab and the free atoms are each neutral, and each the lowest that a few starting spins led to. The other methods start from r²SCAN's electronic states, and only rVV10 has long-range dispersion. Nothing relaxes, so it's more than a desorption energy. It can't be measured."], "members": [{"member": "Br from atom 63, with 1 bond to Si", "r²SCAN": 3.43, "r²SCAN+rVV10": 3.62, "PBEsol": 3.65, "RPBE": 2.92, "HSE06": 3.33}, {"member": "SiBr from atom 54, with 3 bonds to Si", "note": "Its own record lists doubts.", "r²SCAN": 6.06, "r²SCAN+rVV10": 6.4, "PBEsol": 5.89, "RPBE": 4.87, "HSE06": 6.12}], "agreement": {"margin": 0.1, "all methods": {"on_each_member's_sign": {"agree": 2, "disagree": 0}, "on_each_pair's_order": {"agree": 1, "disagree": 0}}, "r²SCAN+rVV10 against r²SCAN": {"on_each_member's_sign": {"agree": 2, "disagree": 0}, "on_each_pair's_order": {"agree": 1, "disagree": 0}, "mean_difference": 0.265, "mean_absolute_difference_as_percent_of_the_mean_size": 5.6, "mean_absolute_difference_in_changes_between_members_as_percent_of_their_mean_size": 5.7}, "PBEsol against r²SCAN": {"on_each_member's_sign": {"agree": 2, "disagree": 0}, "on_each_pair's_order": {"agree": 1, "disagree": 0}, "mean_difference": 0.025, "mean_absolute_difference_as_percent_of_the_mean_size": 4.1, "mean_absolute_difference_in_changes_between_members_as_percent_of_their_mean_size": 14.8}, "RPBE against r²SCAN": {"on_each_member's_sign": {"agree": 2, "disagree": 0}, "on_each_pair's_order": {"agree": 1, "disagree": 0}, "mean_difference": -0.85, "mean_absolute_difference_as_percent_of_the_mean_size": 17.9, "mean_absolute_difference_in_changes_between_members_as_percent_of_their_mean_size": 25.9}, "HSE06 against r²SCAN": {"on_each_member's_sign": {"agree": 2, "disagree": 0}, "on_each_pair's_order": {"agree": 1, "disagree": 0}, "mean_difference": -0.02, "mean_absolute_difference_as_percent_of_the_mean_size": 1.7, "mean_absolute_difference_in_changes_between_members_as_percent_of_their_mean_size": 6.1}}}]}